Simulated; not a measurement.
{"step": "CH2NH* → CH2N* + H*", "face": "η₂-CuAl(001)", "about": "Part of a network of reactions for the thermal atomic layer deposition of CuAl on itself. The slab was cut from the crystal at rev-vdW-DF2's lattice (a = 12.064, b = 4.085, c = 6.914 Å), and is 11.3 Å thick, with its lowest 70% of atoms held and Al and Cu outermost. That cell is monoclinic, with β = 124.9°. In rev-vdW-DF2 it had the lowest surface energy of 43 endings of 6 low-index faces that aren't polar, each in its smallest cell, at chemical potentials midway between those of the film's equilibria with its two neighbouring solids. In rev-vdW-DF2's tests of this slab with Cl, CO and an adatom, a finer k-mesh than the energies' moved an energy of adsorption by up to 0.02 eV (1.6%), a wider cell (where the site was the same) by 0.01 eV (1.1%), and more held layers by 0.05 eV (3.6%), where the percentages are of those energies' mean size. The film is taken to be this form of the crystal, though it may grow in another, or be amorphous.", "method": "Plane-wave PAW DFT in our DFT code. rev-vdW-DF2 made the structures and vibrations, from starts that learned potentials proposed, and r²SCAN+rVV10, optB88-vdW and RPBE are single points on those structures. optB88-vdW is close kin to rev-vdW-DF2, so their agreement shows little, and RPBE has no dispersion, so it binds large fragments too weakly. A star marks what is adsorbed. Each fragment is alone in its cell on a clean face, where a film that grows is crowded and rough. Energies are electronic, with no zero-point energy unless they say so. The slab is Al60Cu55, with its lowest 80 atoms held, in a cell of 1.23 nm² by 27.5 Å, with a dipole correction. Its k-mesh is 2×2 shifted for structures and 3×3 shifted for energies, which are extrapolated from a Gaussian smearing of 0.2 eV. Each energy had a search for lower electronic states. rev-vdW-DF2's also tested for a magnet, and the other methods have spin only where it found one. Wavenumbers are with the slab held still, so by the reduced mass the stretch of a bond to one of its atoms is too low, by up to about half where that atom is much the lighter. Reactants and products are each at their lowest found, and apart, from runs that aren't among those timed here. Free molecules and solids were relaxed in rev-vdW-DF2 too, in cells and meshes of their own, and each method has one cutoff for them and the slab. Atoms count as bonded within 1.22 times the sum of their covalent radii plus 0.1 Å, and hollows of different stacking aren't told apart.", "search": "The learned potential PET-MAD began 18 scans and 40 guesses with the bonds half made, and refined the lowest, which it also tried at 24 other places. Another learned potential climbed from 32 copies of the lowest tops. DFT tried 3 of the lowest paths, and a lower one may exist. Moves between sites and conformers are taken to be faster than the step. One calculator jumped between all these structures, which is the likely cause of any warning on its trajectory's energy.", "known_errors": ["Against 15 barriers of small molecules on Ru, Rh, Ir and NiAl, derived from measurements (three are those of functionals that match molecular beams, one of them RPBE), the mean absolute error was 0.41 eV (46% of the mean size) in rev-vdW-DF2, 0.50 (55%) in r²SCAN+rVV10, 0.35 (39%) in optB88-vdW and 0.16 (18%) in RPBE. On average rev-vdW-DF2 put the 7 from the gas 0.56 eV (77%) too low, the 5 splittings on the surface 0.29 eV (31%) too low and the 3 recombinations 0.28 eV (22%) too high. In rev-vdW-DF2, 29 differences between them of over 0.2 eV (0.87 on average) were 58% off, and 86% had the right sign. So rev-vdW-DF2 missed our pass mark (0.2 eV and 25%, with differences under 50% off and 85% right in sign). RPBE met it. Trends between faces are barely tested. No measured case had a halogen, a precursor or a large ligand, or was on Mo or a silicide.", "A random 162 steps were searched again on PET-MAD alone, about three times as hard and from another seed. In rev-vdW-DF2 its top was over 0.1 eV lower (about 14% of a typical barrier) in 24, and that much higher in 11. Only 10 of the lower ones were converged saddles that lead to the products, and those were at most 0.5 eV lower.", "As a test of the program alone, VASP made r²SCAN+rVV10 single points on the same structures for 1099 steps of smaller fragments without spin. Its barriers differed from our DFT code's by a mean 0.004 eV (0.6% of their mean size), and by at most 0.03."], "outcome": "The top is a saddle that was converged on DFT's forces, with a negative curvature along its mode. DFT relaxations from its two sides gave the structures before and after it. Those could stop at 0.05 eV/Å, so either may be a shelf and no true minimum.", "top_above_the_reactants_eV": {"rev-vdW-DF2": 1.88, "r²SCAN+rVV10": 2.03, "optB88-vdW": 1.88, "RPBE": 1.74, "range": "0.29 eV, 15% of their mean size (0.15 eV without RPBE)"}, "top_above_the_free_molecule_eV": {"rev-vdW-DF2": -0.3, "r²SCAN+rVV10": -0.17, "optB88-vdW": -0.41, "RPBE": 0.24, "range": "0.65 eV, 232% of their mean size (0.24 eV without RPBE)", "signs": "differ, but only by RPBE's"}, "reaction_energy_eV": {"rev-vdW-DF2": 0.57, "r²SCAN+rVV10": 0.65, "optB88-vdW": 0.51, "RPBE": 0.44, "range": "0.21 eV, 39% of their mean size (0.14 eV without RPBE)", "signs": "agree"}, "rates": {"about": "By transition-state theory, at kT/h over the highest in free energy of the top and the two sides, with no tunnelling, diffusion or count of equivalent paths. Where two fragments meet, a constant is per site, and is to be multiplied by both coverages. The adsorbate's atoms vibrate harmonically on a rigid slab, with imaginary modes and those under 50 cm⁻¹ raised to that, which understates the entropy of what is loosely bound.", "°C": [200, 300, 400], "forward": {"rev-vdW-DF2_zero_point_change_to_the_top_eV": -0.24, "rev-vdW-DF2_prefactor_over_the_top_at_300_°C_per_s": "3.4e+14", "log10_rate_constant_per_s": {"rev-vdW-DF2": [-3.1, 0.1, 2.4], "r²SCAN+rVV10": [-4.7, -1.2, 1.2], "optB88-vdW": [-3.1, 0.1, 2.4], "RPBE": [-1.6, 1.4, 3.4], "range": [3.1, 2.6, 2.2], "range_without_RPBE": [1.6, 1.3, 1.2]}}, "backward": {"rev-vdW-DF2_zero_point_change_to_the_top_eV": -0.09, "rev-vdW-DF2_prefactor_over_the_top_at_300_°C_per_s": "4.5e+13", "log10_rate_constant_per_s": {"rev-vdW-DF2": [0.6, 3.0, 4.6], "r²SCAN+rVV10": [-0.3, 2.2, 4.0], "optB88-vdW": [-0.1, 2.4, 4.1], "RPBE": [0.7, 3.0, 4.7], "range": [1.0, 0.8, 0.7], "range_without_RPBE": [0.9, 0.8, 0.6]}}, "from_the_gas": {"about": "Of an ideal gas that is trapped at every collision, and then either leaves or takes this step, on 15 sites a nm².", "collisions_per_site_and_s_at_10_Pa": [15000.0, 14000.0, 13000.0], "log10_chance_per_collision": {"rev-vdW-DF2": [0.0, -0.1, -0.1], "r²SCAN+rVV10": [-0.2, -0.5, -0.7], "optB88-vdW": [0.0, 0.0, 0.0], "RPBE": [-4.2, -3.9, -3.6], "range": [4.2, 3.9, 3.6], "range_without_RPBE": [0.2, 0.5, 0.7]}}}, "in_rev-vdW-DF2": {"apart": {"CH2NH*": "C to 1 Al; N to 2 Al", "CH2N*": "N to 2 Al", "H*": "H to 1 Al"}, "along_the_path": {"before": {"eV_against_the_top_on_the_structures_mesh": -1.01, "parting_N4–H5_Å": 1.03, "bonded": "N to 1 Al"}, "top": {"eV_against_the_top_on_the_structures_mesh": 0.0, "parting_N4–H5_Å": 1.58, "bonded": "N to 1 Al; H to 1 Al"}, "after": {"eV_against_the_top_on_the_structures_mesh": -0.6, "parting_N4–H5_Å": 3.27, "bonded": "N to 1 Al; H to 1 Al"}}, "at_the_top": {"bonds_to_the_slab_Å": {"N4–Al(s)": [1.89], "H5–Al(s)": [1.77]}, "own_bonds_Å": {"C1–H2": 1.11, "C1–H3": 1.11, "C1–N4": 1.26}, "bader_charge_e": -0.98, "bader_charges_e": {"C1": 0.72, "H2": 0.03, "H3": 0.03, "N4": -1.42, "H5": -0.35}, "work_function_eV": {"clean": 4.09, "with_it": 3.89}, "largest_move_of_a_slab_atom_Å": 0.4, "wavenumbers_cm-1": "1050i 33 89 131 262 387 393 659 1027 1048 1142 1436 1661 2876 2931", "structure_Å": "C1 0.00 0.00 3.08; H2 1.00 0.32 3.45; H3 -0.72 -0.35 3.85; N4 -0.32 0.02 1.86; H5 -1.80 -0.48 1.56; Al(s) 0.34 0.53 0.17; Al(s) -2.94 -1.01 0.31"}}, "notes": ["No barrier was sought between the gas and its adsorbed state."], "run_times": ["a search for a fragment's poses with the learned potential PET-MAD (120 atoms): 367 s on 16 vCPUs (Intel Xeon).", "a search for a step's saddles with the learned potential PET-MAD (120 atoms): 1,413 s on 16 vCPUs (Intel Xeon).", "rev-vdW-DF2 search for a saddle and its ends in our DFT code, with the learned potential PET-MAD choosing the steps (120 atoms): 1,460 s on 16 vCPUs (Intel Xeon).", "rev-vdW-DF2 relaxation of a slab in our DFT code (115 atoms): 109 s on 16 vCPUs (Intel Xeon).", "rev-vdW-DF2 single point on a slab in our DFT code, with a search for lower electronic states, 3 runs (115 to 120 atoms): 61 to 1,115 s each on 16 vCPUs (Intel Xeon).", "r²SCAN+rVV10 single point on a slab in our DFT code, with a search for lower electronic states, 2 runs (115 to 120 atoms): 171 to 219 s each on 16 vCPUs (AMD EPYC).", "optB88-vdW single point on a slab in our DFT code, with a search for lower electronic states, 2 runs (115 to 120 atoms): 92 to 266 s each on 16 vCPUs (Intel Xeon).", "RPBE single point on a slab in our DFT code, with a search for lower electronic states, 2 runs (115 to 120 atoms): 43 to 74 s each on 16 vCPUs (AMD EPYC, Intel Xeon).", "searches for saddles and their ends with a learned potential, and not DFT (120 atoms): 26 s on one shared H100.", "rev-vdW-DF2 force constants of an adsorbate by finite differences in our DFT code (120 atoms): 2,074 s on 16 vCPUs (Intel Xeon)."]}